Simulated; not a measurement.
{"formula": "Ni2MnF6", "space_group": "P-31m", "property": "electronic permittivity and Born charges", "method": {"name": "HSE06 perturbation theory, with the ions held, on the structure from r²SCAN+U (U = 2.4 eV on Ni and 1.7 eV on Mn), in its magnetic order", "program": "dft", "known_error": "In our tests of HSE06 on 15 magnetic insulators, beside four in which it gave no value or didn't finish, the electronic permittivity was typically 6% from the measured one, and no crystal's mean error was much over 10%, except in two compounds of Eu, whose values were 20 and 51% too high."}, "notes": ["The indices and the reflectance, at normal incidence, hold well below the gap and above the vibrations, and the polarisability is by Clausius and Mossotti's relation. A single permittivity is a mean over directions, and the single index and the reflectance follow from the mean electronic permittivity. The principal indices are listed lowest first, and the birefringence is their spread.", "Tensors have x along a and y in the plane of a and b, and a Born tensor is that of the atom at its site's listed position, with a row for each direction of the field.", "The structure's stability wasn't tested in HSE06.", "The remaining notes are on the crystal's structure and ground state.", "In our tests on five chlorides and bromides, the gap in r²SCAN with a U was up to 1.5 eV too narrow. We have tested no fluoride, whose gap may be several eV too narrow.", "r²SCAN+U can choose the wrong magnetic order, or give one to a crystal that really has none."], "structure": {"cell": {"a": 5.129, "c": 4.606}, "sites": [["Ni", "2c", "1/3", "2/3", 0], ["Mn", "1b", 0, 0, 0.5], ["F", "6k", 0.3416, 0, 0.2353]], "relaxed_in": "r²SCAN+U (U = 2.4 eV on Ni and 1.7 eV on Mn)", "starting_structure": "a calculated one from the Alexandria database"}, "values": {"electronic_permittivity": 2.42, "refractive_index": 1.56, "principal_refractive_indices": [1.534, 1.568, 1.568], "birefringence": 0.034, "reflectance_below_the_gap": 0.047, "electronic_polarisability_Å3_per_formula_unit": 8.06, "electronic_permittivity_tensor": [[2.46, 0, 0], [0, 2.46, 0], [0, 0, 2.35]], "born_charges_e": [{"site": "Ni", "mean": 2.08, "tensor": [[2.23, 0, 0], [0, 2.23, 0], [0, 0, 1.8]]}, {"site": "Mn", "mean": 2.47, "tensor": [[2.41, 0, 0], [0, 2.41, 0], [0, 0, 2.59]]}, {"site": "F", "mean": -1.11, "tensor": [[-1.1, 0, 0.42], [0, -1.19, 0], [0.43, 0, -1.03]]}]}, "ground_state": {"method": "r²SCAN+U", "program": "dft", "energy_above_hull_meV_per_atom": 7, "magnetic_order": "ferrimagnetic"}, "run_times": {"this_property": ["HSE06 single point (9 atoms, 36 k-points, spin-polarised): 15 s on 16 vCPUs (Intel Xeon).", "HSE06 DFPT permittivity and Born charges with their ground state (9 atoms, 36 k-points, further k-points of its own for the field's response, spin-polarised): 98 s on 16 vCPUs (Intel Xeon).", "Together these used 30 vCPU-minutes."]}}